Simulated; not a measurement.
{"material": "amorphous Hf₀.₅Ti₀.₅O₁.₇₁N₀.₁₉ on GaN", "family": "amorphous insulators on GaN and silicon carbide", "design": {"channel": "GaN", "host": "Hf", "guest": "Ti", "share": 0.5, "nitrogen": 0.1}, "what": "one cell of amorphous Hf₀.₅Ti₀.₅O₁.₇₁N₀.₁₉", "formula": "Hf17Ti17N6O59", "method": "Quenched from the melt with the learned potential PET-MAD, which also gave the vibrations, and relaxed with its cell in r²SCAN (our DFT code). The gap with vibrations is from one snapshot, so its difference from the gap at rest is noisy. A gap is at Γ. It passes over one filled level for every 20 anions, and up to as many empty ones that are spread over fewer than ten atoms. The optical permittivity is from r²SCAN in VASP.", "check_against_measurements": {"summary": "Barriers for holes were compared with 18 photoemission values from three groups, mostly of simple oxides on GaN. A change of insulator within one group's values was 0.63 eV off, against 1.03 eV for predicting no change, but among the metal oxides alone it was hardly better than predicting no change. Barriers for electrons failed the same check (1.6 eV off, no better than no change), and oxynitrides, the interface's own dipole and the other properties are unchecked.", "properties": {"barrier for holes": {"bar": "missed, with an error in a change of 0.63 eV, where 0.5 was allowed and predicting no change gives 1.03", "least_change_taken_as_resolved": "0.65 eV"}}, "failed": {"barrier for electrons": "an error in a change of 1.63 eV, against a bar of 0.50 and 1.60 for predicting no change"}}, "known_limit": "Against 12 measured cases on GaN and SiC, ten of this method's conduction edges were within about 0.8 eV, as often high as low. MgO's was about 3 eV too low, and that of an oxide of Al and Ti 1.5 eV too high. So a change in the barrier for electrons between insulators was no better than predicting none.", "caveats": ["By our own rule, a cell is partly crystallised if its cations' strongest Bragg peak is over half a perfect crystal's. Glassy ones have 0.15 to 0.4 of it, and some lie between.", "The hybrid's gaps of these glasses can miss those of real films by about 2 eV either way. Silica's is 9.9 eV against a measured 8.9 (Afanas'ev and Stesmans, 2000), and MgO's barriers on GaN are 2.3 eV for holes and 0.1 for electrons, against a measured 1.2 and 2.8 (Supardan and colleagues, 2019)."], "quench_ps": 14.1, "partly_crystallised": false, "density_g_cm3": 6.796, "optical_permittivity_zz": 5.144, "gap_ev": {"r2scan": 3.134, "hse06": 4.264, "dielectric_dependent_pbe0": 4.517, "dielectric_dependent_pbe0_with_vibrations": 4.381}, "cations": {"Hf": {"anions_around": 6.706, "median_bond_angstrom": 2.118}, "Ti": {"anions_around": 5.706, "median_bond_angstrom": 1.959}}, "largest_force_left_ev_angstrom": 0.221, "structure_from_learned_potential": {"lattice_angstrom": [[10.639, 0.0, 0.0], [0.0, 10.639, 0.0], [0.0, 0.0, 10.639]], "sites_fractional": [["O", 0.3293, 0.2318, 0.9652], ["O", 0.0698, 0.1251, 0.0177], ["O", 0.5336, 0.2414, 0.7549], ["Hf", 0.7265, 0.8237, 0.3198], ["Hf", 0.9797, 0.4831, 0.9796], ["O", 0.4287, 0.5975, 0.308], ["Ti", 0.8057, 0.5965, 0.7809], ["Hf", 0.9178, 0.0605, 0.894], ["O", 0.6545, 0.3641, 0.2629], ["O", 0.3665, 0.7972, 0.798], ["Ti", 0.3855, 0.9585, 0.8662], ["N", 0.8287, 0.2024, 0.3101], ["O", 0.5693, 0.7747, 0.0056], ["Hf", 0.1419, 0.9633, 0.1097], ["O", 0.0373, 0.1895, 0.7883], ["O", 0.7967, 0.8135, 0.1297], ["O", 0.7702, 0.2184, 0.5754], ["Ti", 0.7256, 0.505, 0.1836], ["O", 0.0163, 0.0459, 0.244], ["O", 0.1382, 0.404, 0.8996], ["Hf", 0.1281, 0.0641, 0.6428], ["Ti", 0.2788, 0.768, 0.647], ["O", 0.296, 0.5821, 0.0825], ["O", 0.7365, 0.9439, 0.6386], ["O", 0.9034, 0.4488, 0.8064], ["O", 0.5566, 0.3686, 0.515], ["N", 0.7916, 0.2069, 0.8184], ["O", 0.406, 0.8693, 0.5567], ["Hf", 0.4117, 0.1663, 0.1161], ["O", 0.7432, 0.9708, 0.9058], ["Ti", 0.6913, 0.163, 0.206], ["O", 0.0716, 0.6513, 0.9663], ["Hf", 0.6815, 0.3194, 0.9287], ["O", 0.9897, 0.9018, 0.9865], ["Hf", 0.136, 0.7237, 0.3487], ["Ti", 0.9496, 0.0916, 0.4045], ["Ti", 0.9065, 0.5744, 0.518], ["Ti", 0.9409, 0.7526, 0.0624], ["O", 0.9251, 0.5731, 0.1561], ["Hf", 0.5913, 0.8224, 0.6272], ["O", 0.423, 0.5826, 0.8825], ["O", 0.2593, 0.6532, 0.5038], ["Ti", 0.9671, 0.1938, 0.161], ["Ti", 0.1961, 0.2533, 0.8639], ["Hf", 0.9054, 0.8597, 0.5736], ["Ti", 0.3172, 0.5012, 0.2227], ["O", 0.7405, 0.755, 0.5046], ["O", 0.6486, 0.4761, 0.8255], ["O", 0.2649, 0.0812, 0.2021], ["O", 0.3366, 0.3223, 0.2186], ["O", 0.6746, 0.9891, 0.1981], ["O", 0.6416, 0.687, 0.7542], ["N", 0.9788, 0.7152, 0.4483], ["O", 0.2615, 0.8668, 0.9944], ["O", 0.9621, 0.9817, 0.7235], ["O", 0.5088, 0.6573, 0.5508], ["Ti", 0.0102, 0.4532, 0.2685], ["Hf", 0.7325, 0.3443, 0.4341], ["O", 0.7619, 0.4826, 0.6023], ["O", 0.8276, 0.1483, 0.0714], ["Ti", 0.649, 0.919, 0.0336], ["O", 0.8316, 0.6467, 0.9393], ["N", 0.1567, 0.5397, 0.2965], ["O", 0.2125, 0.6223, 0.7391], ["O", 0.0265, 0.4577, 0.5899], ["O", 0.8049, 0.4025, 0.0378], ["O", 0.5906, 0.2284, 0.0665], ["O", 0.5481, 0.8621, 0.3768], ["O", 0.2652, 0.0555, 0.7919], ["O", 0.0769, 0.2665, 0.3237], ["O", 0.0281, 0.3563, 0.118], ["O", 0.2874, 0.3646, 0.4631], ["O", 0.2354, 0.2777, 0.6906], ["O", 0.0095, 0.1901, 0.5487], ["O", 0.5368, 0.1037, 0.5448], ["O", 0.4807, 0.0095, 0.012], ["O", 0.0702, 0.7991, 0.1859], ["Hf", 0.2162, 0.4833, 0.6062], ["Ti", 0.4201, 0.7359, 0.4049], ["O", 0.2953, 0.8315, 0.3348], ["O", 0.529, 0.966, 0.7611], ["O", 0.9032, 0.6911, 0.6827], ["N", 0.8703, 0.4674, 0.3768], ["Hf", 0.258, 0.6787, 0.9253], ["O", 0.1538, 0.8662, 0.6569], ["Hf", 0.4124, 0.2583, 0.6001], ["Hf", 0.913, 0.2963, 0.6812], ["Ti", 0.5718, 0.6174, 0.9332], ["Hf", 0.6613, 0.1068, 0.7071], ["N", 0.2972, 0.118, 0.4812], ["O", 0.5951, 0.5135, 0.0679], ["O", 0.5083, 0.1278, 0.2924], ["O", 0.0523, 0.9701, 0.4864], ["Hf", 0.5651, 0.5089, 0.647], ["O", 0.6935, 0.6426, 0.2733], ["O", 0.393, 0.4453, 0.6713], ["Ti", 0.441, 0.0282, 0.4262], ["Ti", 0.2431, 0.2379, 0.351], ["O", 0.8336, 0.9601, 0.4116]]}, "structure_after_r2scan": {"lattice_angstrom": [[10.691, 0.079, 0.356], [0.079, 10.346, -0.233], [0.356, -0.233, 10.79]], "sites_fractional": [["O", 0.317, 0.1458, 0.9464], ["O", 0.066, 0.1386, 0.9963], ["O", 0.5295, 0.2836, 0.7213], ["Hf", 0.7395, 0.8157, 0.3241], ["Hf", 0.9797, 0.4913, 0.9915], ["O", 0.4435, 0.5912, 0.3125], ["Ti", 0.797, 0.5921, 0.7987], ["Hf", 0.9158, 0.0487, 0.8819], ["O", 0.6344, 0.3475, 0.2802], ["O", 0.4005, 0.8008, 0.7988], ["Ti", 0.3804, 0.976, 0.8791], ["N", 0.8213, 0.2045, 0.3047], ["O", 0.5927, 0.7366, 0.0322], ["Hf", 0.1394, 0.9828, 0.0954], ["O", 0.0355, 0.19, 0.7742], ["O", 0.8097, 0.8098, 0.1442], ["O", 0.7712, 0.2177, 0.559], ["Ti", 0.6646, 0.494, 0.1938], ["O", 0.007, 0.0626, 0.2308], ["O", 0.1443, 0.3938, 0.9097], ["Hf", 0.1472, 0.0767, 0.6248], ["Ti", 0.2769, 0.817, 0.6534], ["O", 0.3533, 0.6221, 0.0579], ["O", 0.7181, 0.9263, 0.6506], ["O", 0.8832, 0.4172, 0.8439], ["O", 0.5533, 0.3906, 0.5154], ["N", 0.7796, 0.1834, 0.8019], ["O", 0.4246, 0.8758, 0.57], ["Hf", 0.4124, 0.1621, 0.1104], ["O", 0.7542, 0.9458, 0.9239], ["Ti", 0.6802, 0.1689, 0.2023], ["O", 0.0938, 0.6461, 0.9729], ["Hf", 0.718, 0.312, 0.942], ["O", 0.9966, 0.9068, 0.9876], ["Hf", 0.1586, 0.7764, 0.3707], ["Ti", 0.9248, 0.077, 0.396], ["Ti", 0.9088, 0.5717, 0.5284], ["Ti", 0.9644, 0.7586, 0.0791], ["O", 0.9569, 0.6012, 0.169], ["Hf", 0.5668, 0.8183, 0.6843], ["O", 0.4184, 0.5623, 0.842], ["O", 0.2917, 0.6823, 0.5026], ["Ti", 0.9498, 0.2169, 0.172], ["Ti", 0.1763, 0.2329, 0.8706], ["Hf", 0.8921, 0.8593, 0.5784], ["Ti", 0.3386, 0.5218, 0.2014], ["O", 0.8085, 0.7239, 0.4694], ["O", 0.6397, 0.4658, 0.865], ["O", 0.2541, 0.0945, 0.1987], ["O", 0.3321, 0.3325, 0.1972], ["O", 0.6829, 0.995, 0.1949], ["O", 0.6373, 0.674, 0.7824], ["N", 0.0558, 0.6433, 0.4777], ["O", 0.2633, 0.8725, 0.9841], ["O", 0.9716, 0.9632, 0.7176], ["O", 0.5369, 0.6567, 0.5692], ["Ti", 0.0274, 0.4906, 0.2805], ["Hf", 0.7288, 0.3545, 0.4407], ["O", 0.7683, 0.4627, 0.6357], ["O", 0.8248, 0.1808, 0.0601], ["Ti", 0.6518, 0.9007, 0.0458], ["O", 0.8616, 0.6488, 0.9416], ["N", 0.1873, 0.5781, 0.2714], ["O", 0.2023, 0.6695, 0.7285], ["O", 0.0272, 0.4396, 0.6198], ["O", 0.7883, 0.4379, 0.075], ["O", 0.5905, 0.2243, 0.059], ["O", 0.5641, 0.8564, 0.3767], ["O", 0.2423, 0.9759, 0.7581], ["O", 0.0772, 0.2943, 0.3213], ["O", 0.0195, 0.3739, 0.1302], ["O", 0.2728, 0.3749, 0.4546], ["O", 0.2594, 0.2199, 0.7044], ["O", 0.0009, 0.1551, 0.5363], ["O", 0.5221, 0.1131, 0.5246], ["O", 0.4877, 0.9861, 0.0212], ["O", 0.0919, 0.8209, 0.1884], ["Hf", 0.1959, 0.5273, 0.5788], ["Ti", 0.4544, 0.7217, 0.4277], ["O", 0.3342, 0.8601, 0.3499], ["O", 0.5169, 0.0069, 0.7716], ["O", 0.8816, 0.6932, 0.689], ["N", 0.8765, 0.4678, 0.3875], ["Hf", 0.2668, 0.6844, 0.9089], ["O", 0.1657, 0.8891, 0.5564], ["Hf", 0.3948, 0.273, 0.5707], ["Hf", 0.9035, 0.2954, 0.6755], ["Ti", 0.5263, 0.5911, 0.9669], ["Hf", 0.6407, 0.1259, 0.676], ["N", 0.2833, 0.1214, 0.4639], ["O", 0.5338, 0.4777, 0.0925], ["O", 0.4902, 0.1196, 0.2742], ["O", 0.0062, 0.9071, 0.417], ["Hf", 0.5413, 0.4905, 0.6893], ["O", 0.6845, 0.6337, 0.2869], ["O", 0.3558, 0.4575, 0.6505], ["Ti", 0.4265, 0.0143, 0.4074], ["Ti", 0.2338, 0.2473, 0.3349], ["O", 0.7934, 0.9773, 0.4357]]}, "run_times": ["r²SCAN and HSE06 on the channel's crystal in our DFT code (4 atoms): 11 s on 16 vCPUs (Intel Xeon).", "melt, quench and vibrations of the glass with PET-MAD, 6 runs (99 atoms): 1,106 to 1,254 s each on 4 vCPUs (Intel Xeon).", "r²SCAN relaxation of the glass in our DFT code, 6 runs (99 atoms): 275 to 883 s each on 16 vCPUs (AMD EPYC, Intel Xeon).", "levels of the glass in our DFT code, once with HSE06 and twice with dielectric-dependent PBE0, 6 runs (99 atoms): 352 to 771 s each on 16 vCPUs (AMD EPYC).", "melt and quench of the insulator on the channel with PET-MAD, 10 runs (287 atoms): 1,051 to 2,146 s each on 16 vCPUs (AMD EPYC, Intel Xeon).", "r²SCAN relaxation of the stack in our DFT code, 10 runs (377 atoms): 441 to 1,042 s each on 16 vCPUs (AMD EPYC, Intel Xeon)."]}